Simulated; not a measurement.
{"formula": "Ag14AuAs", "space_group": "Amm2", "property": "orbital make-up of the electronic states", "method": {"name": "r²SCAN, with Löwdin's projections of the states", "program": "our DFT code", "known_error": "In our tests on 61 crystals, our DFT code and VASP agreed within 0.05 eV on a centre and 1 point on a share nine times in ten, but another choice of orbitals often changes a share by 10 to 60% of itself, and typically moves a centre by 0.1 eV, or by 0.3 for an early metal's d and 0.7 for a metal's p."}, "notes": ["Our DFT code projects the states on free atoms' orbitals, made orthogonal by Löwdin's method, and our own script averages over energy, so counts and shares are approximate.", "A shell's centre is the mean energy of the middle 80% of its filled states, over all its element's atoms, and its marks are the means around their 10% and 90% points. Its count includes its share of the bonds, so a formally empty shell has one too.", "Energies are from the Fermi level, and states are counted down to −12 eV, or −17 for As 4s and As 4p. A shell may have gaps between its marks, so its centre is a mean and needn't be a level. Weight in a distant band can pull a mark far out, and the centre too.", "Densities of states are of both spins, and are converged to about 5%, except beside narrow peaks and in dips. Those at the Fermi level are averaged over about 0.1 eV, so beside a steep edge they take in its tail.", "These states are calculated without spin–orbit coupling, which would split Au 5d."], "caution": "Some of these results are doubtful; see the notes after them.", "structure": {"cell": {"a": 9.491, "b": 5.83, "c": 10.077}, "sites": [["Ag", "2a", 0, 0, 0], ["Ag", "2a", 0, 0, 0.5], ["Ag", "4c", 0.2481, 0, 0.1665], ["Ag", "4c", 0.2485, 0, 0.6672], ["Ag", "4d", 0, 0.2498, 0.2501], ["Ag", "4e", 0.5, 0.2499, 0.5816], ["Ag", "8f", 0.2482, 0.2493, 0.9175], ["Au", "2b", 0.5, 0, 0.8315], ["As", "2b", 0.5, 0, 0.3297]], "relaxed_in": "r²SCAN", "starting_structure": "a calculated one from the Alexandria database"}, "values": {"filled_shells": {"Ag 4d": {"electrons_per_atom": 9.9, "centre_eV": -4.72, "lower_mark_eV": -6.1, "upper_mark_eV": -3.4}, "Au 5d": {"electrons_per_atom": 9.8, "centre_eV": -4.4, "lower_mark_eV": -6.1, "upper_mark_eV": -2.9}, "As 4s": {"electrons_per_atom": 1.9, "centre_eV": -10.83, "lower_mark_eV": -12.0, "upper_mark_eV": -3.0}, "As 4p": {"electrons_per_atom": 3.9, "centre_eV": -3.61, "lower_mark_eV": -6.6, "upper_mark_eV": -0.6}}, "states_at_the_fermi_level_per_eV_per_atom": 0.29, "mean_states_per_eV_per_atom_in_ranges_from_the_fermi_level": {"−1.5 to 0 eV": 0.26, "−0.3 to 0 eV": 0.31, "0 to 0.3 eV": 0.24, "0 to 1.5 eV": 0.26}, "shares_at_the_fermi_level_percent": {"As 4p": 12, "Ag 4d": 12, "Au 5d": 2, "As 4s": 1, "the rest": 72}, "states_at_the_fermi_level_per_eV_per_atom_of_its_element": {"Ag 4d": 0.04, "Au 5d": 0.08, "As 4s": 0.047, "As 4p": 0.57}}, "ground_state": {"method": "r²SCAN", "program": "our DFT code", "energy_above_hull_meV_per_atom": 39, "magnetic_order": "none"}, "notes_on_the_results": {"notes": ["Within 1.5 eV of the Fermi level the density of states, per eV and atom and averaged over about 0.1 eV, is highest (0.32) at −0.20 eV. Within 1.5 eV of the Fermi level it is lowest (0.20) at −1.30 eV.", "The rest of the states lies in shells that aren't named, such as most elements' outer s, or in no orbital, as between the atoms. At the Fermi level it is so large that the named shells are a poor description. Most metals' empty p shells aren't projected on, so their neighbours' counts and shares take in part of that weight."]}, "run_times": {"this_property": ["Our DFT code, r²SCAN single point with density of states (16 atoms, 196 k-points, 1,183-point k-mesh for the density of states): 2.8 min on 16 vCPUs (Intel Xeon)."]}}